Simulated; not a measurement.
{"formula": "Mg5InGa", "space_group": "C2/c", "property": "electric field gradients and quadrupole couplings", "method": {"name": "r²SCAN", "program": "dft", "known_error": "In our tests on 74 crystals, 83 quadrupole couplings of various elements lay typically 10% from the measured ones, and within 25% four times in five, though small ones can be far off."}, "notes": ["The gradients are for atoms at rest. Vzz is the tensor's principal value of largest size. A coupling is the size of eQVzz/h, for the isotope's tabulated quadrupole moment Q (Stone, IAEA, INDC(NDS)-0833, 2021). A site's number counts its element's sites in the structure's order.", "Spin–orbit coupling is left out, which can move the gradients at and beside In. In our tests it moved some heavy elements' by next to nothing, and Bi's in Bi₂Se₃ by over half."], "caution": "Some of these results are doubtful; see the notes after them.", "values": {"sites": {"Mg1": {"Vzz_1e21_V_per_m2": 0.56, "asymmetry": 0.18, "isotope": "25Mg", "quadrupole_coupling_size_MHz": 2.69, "highest_NQR_line_MHz": 0.802}, "Mg2": {"Vzz_1e21_V_per_m2": 0.52, "asymmetry": 0.77, "isotope": "25Mg", "quadrupole_coupling_size_MHz": 2.5, "highest_NQR_line_MHz": 0.688}, "Mg3": {"Vzz_1e21_V_per_m2": 0.71, "asymmetry": 0.31, "isotope": "25Mg", "quadrupole_coupling_size_MHz": 3.42, "highest_NQR_line_MHz": 1.01}, "In": {"Vzz_1e21_V_per_m2": 14.6, "asymmetry": 0.33, "isotope": "115In", "quadrupole_coupling_size_MHz": 272, "highest_NQR_line_MHz": 44.9}, "Ga": {"Vzz_1e21_V_per_m2": 8.32, "asymmetry": 0.25, "Vzz_axis": "at 90° to its shortest bond (to Mg)", "isotope": "69Ga", "quadrupole_coupling_size_MHz": 34.4, "highest_NQR_line_MHz": 17.4}}}, "structure": {"cell": {"a": 7.81, "b": 8.174, "c": 10.099, "beta": 107.5}, "sites": [["Mg", "4e", 0, 0.1572, 0.25], ["Mg", "8f", 0.1118, 0.3545, 0.5326], ["Mg", "8f", 0.2008, 0.1954, 0.8367], ["In", "4a", 0, 0, 0], ["Ga", "4e", 0, 0.4985, 0.25]], "relaxed_in": "r²SCAN", "starting_structure": "a calculated one from the Alexandria database"}, "ground_state": {"method": "r²SCAN", "program": "dft", "energy_above_hull_meV_per_atom": 93, "magnetic_order": "none"}, "notes_on_the_results": {"notes": ["By Löwdin's projections, Ga's p orbital along the axis of Vzz holds 0.95 electrons, and the two across it 1.28 each on average. These counts move charge from anions to cations, so they compare only between sites with like neighbours, and to about 0.03 electron. In our tests such counts followed large changes of a gradient, but not always those of about 10%.", "At Mg1, Mg2, Mg3 and In, a coarser mesh of k-points may change the gradient by up to a quarter, or by 0.04 × 10²¹ V/m² where it is small."]}, "run_times": {"this_property": ["r²SCAN single point with electric field gradients, 2 runs (14 atoms): 22 s (640 k-points) and 23 s (300 k-points) on 16 vCPUs (Intel Xeon).", "r²SCAN single point (14 atoms, 300 k-points): 21 s on 16 vCPUs (Intel Xeon).", "Together these used 18 vCPU-minutes."]}}